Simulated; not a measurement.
{"formula": "UIn3", "space_group": "Pm-3m", "property": "electric field gradients and quadrupole couplings", "method": {"name": "r²SCAN", "program": "dft", "known_error": "In our tests on 74 crystals, none a known magnet or with a U, 83 quadrupole couplings lay typically 10% from the measured ones, but small ones can be far off, and in four salts with nearly degenerate d orbitals Fe's Mössbauer splittings were mostly 1.6 to 3 times too large."}, "notes": ["The gradients are for atoms at rest. Vzz is the tensor's principal value of largest size. A coupling is the size of eQVzz/h, for the isotope's tabulated quadrupole moment Q (Stone, IAEA, INDC(NDS)-0833, 2021).", "Spin–orbit coupling is left out, which can move the gradients at and beside U and In. In our tests it moved some heavy elements' by next to nothing, and Bi's in Bi₂Se₃ by over half.", "The gradients are those of the magnetic state, whose order, uneven filling of the orbitals or slight distortion can give a site a gradient or an asymmetry that the structure's symmetry forbids. Where it makes a site's atoms differ, the largest is given. An NQR line leaves out the hyperfine field of that order, which would split it.", "The remaining notes are on the crystal's structure and ground state.", "A partly filled 5f shell has several states in r²SCAN, and a calculation can end in one that is up to 0.1 eV per atom above the lowest, with another gap and another ranking of the magnetic orders. In our tests, r²SCAN's volumes for metals with moments on uranium ran from 4% too small to 7% too large.", "DFT can miss strong correlation in the 5f bands of uranium, so the real states at the Fermi level may be quite different.", "r²SCAN can give a metal moments that are too large, or that the real one lacks, and can choose the wrong order."], "caution": "The crystal's structure or ground state is in some doubt; see the notes after the results.", "structure": {"cell": {"a": 4.63}, "sites": [["U", "1a", 0, 0, 0], ["In", "3c", 0, 0.5, 0.5]], "relaxed_in": "r²SCAN", "starting_structure": "a measured one from the Crystallography Open Database"}, "values": {"sites": {"U": {"Vzz_1e21_V_per_m2": 0.0}, "In": {"Vzz_1e21_V_per_m2": 14.4, "asymmetry": 0.0, "Vzz_axis": "along ⟨100⟩", "isotope": "115In", "quadrupole_coupling_size_MHz": 270, "highest_NQR_line_MHz": 45.0}}}, "ground_state": {"method": "r²SCAN", "program": "dft", "energy_above_hull_meV_per_atom": 0, "magnetic_order": "antiferromagnetic"}, "notes_on_the_results": {"notes": ["Among the atoms of In, Vzz lies along 3 different directions.", "By Löwdin's projections, In's p orbital along the axis of Vzz holds 0.53 electrons, and the two across it 0.69 each on average. These counts move charge from anions to cations, so they compare only between sites with like neighbours, and to about 0.03 electron. In our tests an imbalance of under 0.2 electron followed the gradient poorly.", "The remaining notes are on the crystal's structure and ground state.", "The ground state's moments on uranium are the spins alone, without the orbital moments that spin–orbit coupling brings. The real moments on uranium, and their order, may be quite different, and in many such metals they vanish."]}, "run_times": {"this_property": ["r²SCAN single point with electric field gradients (8 atoms, 2,000 k-points, spin-polarised): 20 s on 16 vCPUs (AMD EPYC).", "r²SCAN single point with electric field gradients (8 atoms, 1,024 k-points, spin-polarised): 26 s on 4 vCPUs (AMD EPYC).", "r²SCAN single point (8 atoms, 432 k-points, spin-polarised): 20 s on 4 vCPUs (AMD EPYC).", "Together these used 8.4 vCPU-minutes."]}}